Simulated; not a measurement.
{"formula": "Ca4AgZn3", "space_group": "R-3m", "property": "electric field gradients and quadrupole couplings", "method": {"name": "r²SCAN", "program": "dft", "known_error": "In our tests on 74 crystals, 83 quadrupole couplings of various elements lay typically 10% from the measured ones, and within 25% four times in five, though small ones can be far off."}, "notes": ["The gradients are for atoms at rest. Vzz is the tensor's principal value of largest size. A coupling is the size of eQVzz/h, for the isotope's tabulated quadrupole moment Q (Stone, IAEA, INDC(NDS)-0833, 2021). A site's number counts its element's sites in the structure's order."], "caution": "Some of these results are doubtful; see the notes after them.", "values": {"sites": {"Ca1": {"Vzz_1e21_V_per_m2": 0.22, "asymmetry": 0.0, "isotope": "43Ca", "quadrupole_coupling_size_MHz": 0.221, "highest_NQR_line_MHz": 0.047}, "Ca2": {"Vzz_1e21_V_per_m2": -0.23, "asymmetry": 0.0, "isotope": "43Ca", "quadrupole_coupling_size_MHz": 0.227, "highest_NQR_line_MHz": 0.049}, "Ag": {"Vzz_1e21_V_per_m2": -0.5, "asymmetry": 0.0}, "Zn1": {"Vzz_1e21_V_per_m2": 0.17, "asymmetry": 0.0, "Vzz_axis": "along c (towards a neighbouring Ca)", "isotope": "67Zn", "quadrupole_coupling_size_MHz": 0.509, "highest_NQR_line_MHz": 0.153}, "Zn2": {"Vzz_1e21_V_per_m2": -0.02}}}, "structure": {"cell": {"a": 5.174, "c": 25.398}, "sites": [["Ca", "6c", 0, 0, 0.1255], ["Ca", "6c", 0, 0, 0.3756], ["Ag", "3a", 0, 0, 0], ["Zn", "3b", 0, 0, 0.5], ["Zn", "6c", 0, 0, 0.2484]], "relaxed_in": "r²SCAN", "starting_structure": "a calculated one from the Alexandria database"}, "ground_state": {"method": "r²SCAN", "program": "dft", "energy_above_hull_meV_per_atom": 33, "magnetic_order": "none"}, "notes_on_the_results": {"notes": ["At Zn1, a coarser mesh of k-points changes the gradient by 8%.", "At Ca1, Ca2 and Ag, a coarser mesh of k-points may change the gradient by up to a quarter, or by 0.04 × 10²¹ V/m² where it is small.", "At Zn2 the asymmetry comes out as 0.00, with Vzz along c (towards a neighbouring Ca), and 67Zn's coupling and highest NQR line as 0.068 and 0.02 MHz. Only Vzz is given as a value, and it shows only that the gradient is near zero, since in a metal so small a one may be mostly the k-mesh's noise.", "The remaining notes are on the crystal's structure and ground state.", "Another structure of this formula, one from Alexandria in space group Pmm2, lies 25 meV per atom below the crystal."]}, "run_times": {"this_property": ["r²SCAN single point with electric field gradients (8 atoms, 2,048 k-points): 14 s on 16 vCPUs (AMD EPYC).", "r²SCAN single point with electric field gradients (8 atoms, 864 k-points): 32 s on 4 vCPUs (Intel Xeon).", "Together these used 5.9 vCPU-minutes."]}}